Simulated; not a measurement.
{"formula": "Ca2PdPt4Ga3", "space_group": "P-4m2", "property": "orbital make-up of the electronic states", "method": {"name": "r²SCAN, with Löwdin's projections of the states", "program": "our DFT code", "known_error": "In our tests on 61 crystals, our DFT code and VASP agreed within 0.05 eV on a centre and 1 point on a share nine times in ten, but another choice of orbitals often changes a share by 10 to 60% of itself, and typically moves a centre by 0.1 eV, or by 0.3 for an early metal's d and 0.7 for a metal's p."}, "notes": ["Our DFT code projects the states on free atoms' orbitals, made orthogonal by Löwdin's method, and our own script averages over energy, so counts and shares are approximate.", "A shell's centre is the mean energy of the middle 80% of its filled states, over all its element's atoms, and its marks are the means around their 10% and 90% points. Its count includes its share of the bonds, so a formally empty shell has one too.", "Energies are from the Fermi level, and states are counted down to −12 eV, or −17 for Ga 4s and Ga 4p. A shell may have gaps between its marks, so its centre is a mean and needn't be a level. Weight in a distant band can pull a mark far out, and the centre too.", "Densities of states are of both spins, and are converged to about 5%, except beside narrow peaks and in dips. Those at the Fermi level are averaged over about 0.1 eV, so beside a steep edge they take in its tail.", "The rest of the states lies in shells that aren't named, such as most elements' outer s, or in no orbital, as between the atoms. Most metals' empty p shells aren't projected on, so their neighbours' counts and shares take in part of that weight.", "The empty d shell of Ca is projected on for the shares, and not for the counts.", "The d shell of Ca is wide enough to take in part of the neighbours' states, so its weight at the Fermi level can be too high.", "These states are calculated without spin–orbit coupling, which would split Pt 5d."], "values": {"filled_shells": {"Pd 4d": {"electrons_per_atom": 9.4, "centre_eV": -2.88, "lower_mark_eV": -4.7, "upper_mark_eV": -1.2}, "Pt 5d": {"electrons_per_atom": 9.1, "centre_eV": -3.54, "lower_mark_eV": -5.3, "upper_mark_eV": -1.8}, "Ga 4s": {"electrons_per_atom": 1.3, "centre_eV": -6.93, "lower_mark_eV": -8.9, "upper_mark_eV": -1.6}, "Ga 4p": {"electrons_per_atom": 2.3, "centre_eV": -3.62, "lower_mark_eV": -6.1, "upper_mark_eV": -0.7}}, "states_at_the_fermi_level_per_eV_per_atom": 0.46, "mean_states_per_eV_per_atom_in_ranges_from_the_fermi_level": {"−1.5 to 0 eV": 0.48, "−0.3 to 0 eV": 0.32, "0 to 0.3 eV": 0.44, "0 to 1.5 eV": 0.43}, "shares_at_the_fermi_level_percent": {"Ga 4p": 30, "Pt 5d": 24, "Ca 3d": 14, "Pd 4d": 10, "Ga 4s": 8, "the rest": 14}, "states_at_the_fermi_level_per_eV_per_atom_of_its_element": {"Ca 3d": 0.32, "Pd 4d": 0.48, "Pt 5d": 0.27, "Ga 4s": 0.12, "Ga 4p": 0.45}}, "structure": {"cell": {"a": 4.072, "c": 11.179}, "sites": [["Ca", "2g", 0, 0.5, 0.2431], ["Pd", "1a", 0, 0, 0], ["Pt", "1c", 0.5, 0.5, 0.5], ["Pt", "1d", 0, 0, 0.5], ["Pt", "2g", 0, 0.5, 0.8476], ["Ga", "1b", 0.5, 0.5, 0], ["Ga", "2g", 0, 0.5, 0.6316]], "relaxed_in": "r²SCAN", "starting_structure": "a calculated one from the Alexandria database"}, "ground_state": {"method": "r²SCAN", "program": "our DFT code", "energy_above_hull_meV_per_atom": 64, "magnetic_order": "none"}, "notes_on_the_results": {"notes": ["Within 1.5 eV of the Fermi level the density of states, per eV and atom and averaged over about 0.1 eV, is highest (1.09) at −1.40 eV. Within 1.5 eV of the Fermi level it is lowest (0.26) at −0.35 eV."]}, "run_times": {"this_property": ["Our DFT code, r²SCAN single point with density of states, 2 runs (10 atoms, 324 k-points, 1,536-point k-mesh for the density of states): 34 to 42 s each on 16 vCPUs.", "Of these, the runs added for the analysis of the shells (methods run: r²SCAN) used 9.1 vCPU-minutes.", "Of these, the runs added for the analysis of the Fermi level (methods run: r²SCAN) used 11 vCPU-minutes.", "A calculation may also rest on runs that weren't added for it."]}}